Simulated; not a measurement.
{"formula": "AgZn2F6", "space_group": "C2/m", "property": "band gap", "method": {"name": "HSE06, without phonons or spin–orbit coupling", "program": "dft", "known_error": "We have no test on such magnets, and in our tests on 44 magnetic insulators of 3d metals HSE06 missed the measured gap by 0.7 eV on average."}, "notes": ["Whether the gap is direct is judged in the zone of the magnetic cell, which is twice as large as the crystal's primitive cell and folds its bands.", "The remaining notes are on the crystal's structure and ground state.", "r²SCAN can choose the wrong magnetic order, or give one to a crystal that really has none."], "caution": "The crystal's structure or ground state is in some doubt; see the notes after the results.", "values": {"band_gap_eV": 2.13, "gap_type": "indirect", "least_direct_gap_eV": 2.29, "sizes_of_the_largest_moments_within_atomic_spheres_μB": {"Ag": 0.65}}, "structure": {"cell": {"a": 5.216, "b": 9.223, "c": 4.712, "beta": 93.6}, "sites": [["Ag", "2a", 0, 0, 0], ["Zn", "4h", 0, 0.3301, 0.5], ["F", "4i", 0.3361, 0, 0.2677], ["F", "8j", 0.1916, 0.1751, 0.7278]], "relaxed_in": "r²SCAN", "starting_structure": "a calculated one from the Alexandria database"}, "ground_state": {"method": "r²SCAN", "program": "dft", "energy_above_hull_meV_per_atom": 44, "band_gap_eV": 0.42, "magnetic_order": "antiferromagnetic"}, "notes_on_the_results": {"notes": ["The remaining notes are on the crystal's structure and ground state.", "The crystal's relaxation began in space group P-31m with 9 atoms in the primitive cell, and didn't keep that symmetry.", "Against the structure on which the magnetic orders were first compared, the lowest one's relaxation strains the crystal by up to 3.6% and shifts atoms by up to 0.08 Å."]}, "run_times": {"this_property": ["HSE06 single point with band energies (18 atoms, 36 k-points, bands at 5 k-points, spin-polarised): 29 s on 16 vCPUs (AMD EPYC)."]}}